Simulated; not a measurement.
{"step": "Mo(N(CH3)2)3* → Mo(N(CH3)2)2* + N(CH3)2*", "face": "tetragonal MoSi₂(110)", "about": "Part of a network of reactions for the thermal atomic layer deposition of MoSi2 on itself. The slab was cut from the crystal at rev-vdW-DF2's lattice (a = 3.215, c = 7.867 Å), and is 6.8 Å thick, with its lowest 50% of atoms held and Mo and Si outermost. In rev-vdW-DF2 its surface energy is 8% above that of the lowest face that was tried, (112), at chemical potentials midway between those of the film's equilibria with its two neighbouring solids. In rev-vdW-DF2's tests of this slab with Cl, CO and an adatom, a finer k-mesh than the energies' moved an energy of adsorption by up to 0.005 eV (0.2%), a wider cell (where the site was the same) by 0.007 eV (0.3%), and more held layers by 0.04 eV (2.1%), where the percentages are of those energies' mean size. The film is taken to be this form of the crystal, though it may grow in another, or be amorphous.", "method": "Plane-wave PAW DFT in our DFT code. rev-vdW-DF2 made the structures and vibrations, from starts that learned potentials proposed, and r²SCAN+rVV10, optB88-vdW and RPBE are single points on those structures. optB88-vdW is close kin to rev-vdW-DF2, so their agreement shows little, and RPBE has no dispersion, so it binds large fragments too weakly. A star marks what is adsorbed. Each fragment is alone in its cell on a clean face, where a film that grows is crowded and rough. Energies are electronic, with no zero-point energy unless they say so. The slab is Mo36Si72, with its lowest 54 atoms held, in a cell of 1.61 nm² by 25 Å, with a dipole correction. Its k-mesh is 2×2 shifted for structures and 3×3 shifted for energies, which are extrapolated from a Gaussian smearing of 0.2 eV. Each energy had a search for lower electronic states. rev-vdW-DF2's also tested for a magnet, and the other methods have spin only where it found one. Wavenumbers are with the slab held still, so by the reduced mass the stretch of a bond to one of its atoms is too low, by up to about half where that atom is much the lighter. Reactants and products are each at their lowest found, and apart, from runs that aren't among those timed here. Atoms count as bonded within 1.22 times the sum of their covalent radii plus 0.1 Å, and hollows of different stacking aren't told apart.", "search": "The learned potential PET-MAD began 18 scans and 40 guesses with the bonds half made, and refined the lowest, which it also tried at 24 other places. Another learned potential climbed from 32 copies of the lowest tops. DFT tried 1 of the lowest paths, and a lower one may exist. Moves between sites and conformers are taken to be faster than the step. One calculator jumped between all these structures, which is the likely cause of any warning on its trajectory's energy.", "known_errors": ["Against 15 barriers of small molecules on Ru, Rh, Ir and NiAl, derived from measurements (three are those of functionals that match molecular beams, one of them RPBE), the mean absolute error was 0.41 eV (46% of the mean size) in rev-vdW-DF2, 0.50 (55%) in r²SCAN+rVV10, 0.35 (39%) in optB88-vdW and 0.16 (18%) in RPBE. On average rev-vdW-DF2 put the 7 from the gas 0.56 eV (77%) too low, the 5 splittings on the surface 0.29 eV (31%) too low and the 3 recombinations 0.28 eV (22%) too high. In rev-vdW-DF2, 29 differences between them of over 0.2 eV (0.87 on average) were 58% off, and 86% had the right sign. So rev-vdW-DF2 missed our pass mark (0.2 eV and 25%, with differences under 50% off and 85% right in sign). RPBE met it. Trends between faces are barely tested. No measured case had a halogen, a precursor or a large ligand, or was on Mo or a silicide.", "In all 26 whole reactions that were checked against tabulated enthalpies (of metal halides, carbonyls and RuO₄), all four methods put the way from the gaseous precursor to the film too far uphill, by a mean 1.6 to 1.9 eV a molecule (47% to 57% of the mean size). Their spread doesn't show this error, and how it's shared among the steps is unknown.", "A random 162 steps were searched again on PET-MAD alone, about three times as hard and from another seed. In rev-vdW-DF2 its top was over 0.1 eV lower (about 14% of a typical barrier) in 24, and that much higher in 11. Only 10 of the lower ones were converged saddles that lead to the products, and those were at most 0.5 eV lower.", "As a test of the program alone, VASP made r²SCAN+rVV10 single points on the same structures for 1099 steps of smaller fragments without spin. Its barriers differed from our DFT code's by a mean 0.004 eV (0.6% of their mean size), and by at most 0.03."], "outcome": "The top is a saddle that was converged on DFT's forces, with a negative curvature along its mode. DFT relaxations from its two sides gave the structures before and after it. Those could stop at 0.05 eV/Å, so either may be a shelf and no true minimum.", "top_above_the_reactants_eV": {"rev-vdW-DF2": 0.87, "r²SCAN+rVV10": 0.96, "optB88-vdW": 0.88, "RPBE": 0.98, "range": "0.11 eV, 12% of their mean size (0.09 eV without RPBE)"}, "reaction_energy_eV": {"rev-vdW-DF2": 0.12, "r²SCAN+rVV10": 0.21, "optB88-vdW": 0.15, "RPBE": 0.07, "range": "0.14 eV, 102% of their mean size (0.09 eV without RPBE)", "signs": "agree"}, "rates": {"about": "By transition-state theory, at kT/h over the highest in free energy of the top and the two sides, with no tunnelling, diffusion or count of equivalent paths. Where two fragments meet, a constant is per site, and is to be multiplied by both coverages. The adsorbate's atoms vibrate harmonically on a rigid slab, with imaginary modes and those under 50 cm⁻¹ raised to that, which understates the entropy of what is loosely bound.", "°C": [200, 300, 400], "forward": {"rev-vdW-DF2_zero_point_change_to_the_top_eV": -0.01, "rev-vdW-DF2_prefactor_over_the_top_at_300_°C_per_s": "1.5e+12", "log10_rate_constant_per_s": {"rev-vdW-DF2": [3.1, 4.7, 5.8], "r²SCAN+rVV10": [2.1, 3.9, 5.1], "optB88-vdW": [3.0, 4.6, 5.7], "RPBE": [1.9, 3.7, 5.0], "range": [1.2, 1.0, 0.8], "range_without_RPBE": [1.0, 0.8, 0.7]}}, "backward": {"rev-vdW-DF2_zero_point_change_to_the_top_eV": 0.03, "rev-vdW-DF2_prefactor_over_the_top_at_300_°C_per_s": "7.7e+10", "log10_rate_constant_per_s": {"rev-vdW-DF2": [2.6, 4.0, 5.0], "r²SCAN+rVV10": [2.5, 4.0, 5.0], "optB88-vdW": [2.8, 4.2, 5.2], "RPBE": [0.9, 2.6, 3.8], "range": [1.9, 1.6, 1.4], "range_without_RPBE": [0.3, 0.2, 0.2]}}}, "in_rev-vdW-DF2": {"apart": {"Mo(N(CH3)2)3*": "Mo to 2 Mo and 2 Si; N to 1 Mo (×2)", "Mo(N(CH3)2)2*": "Mo to 2 Mo and 2 Si; N to 1 Mo (×2)", "N(CH3)2*": "N to 1 Mo"}, "along_the_path": {"before": {"eV_against_the_top_on_the_structures_mesh": -0.53, "parting_Mo1–N6_Å": 2.2, "bonded": "Mo to 3 Mo and 4 Si; N to 1 Mo (×3)"}, "top": {"eV_against_the_top_on_the_structures_mesh": 0.0, "parting_Mo1–N6_Å": 3.13, "bonded": "Mo to 2 Mo and 2 Si; N to 1 Mo (×3)"}, "after": {"eV_against_the_top_on_the_structures_mesh": -0.46, "parting_Mo1–N6_Å": 4.3, "bonded": "Mo to 2 Mo and 2 Si; N to 1 Mo (×3)"}}, "at_the_top": {"bonds_to_the_slab_Å": {"Mo1–Si(s)": [2.22, 2.67], "Mo1–Mo(s)": [2.87, 2.92], "N6–Mo(s)": [2.14], "N15–Mo(s)": [2.28], "N24–Mo(s)": [2.25]}, "own_bonds_Å": {"C2–N6": 1.46, "N6–C7": 1.46, "Mo1–N15": 2.15, "C11–N15": 1.47, "N15–C16": 1.47, "Mo1–N24": 2.13, "C20–N24": 1.48, "N24–C25": 1.47}, "bader_charge_e": -0.92, "bader_charges_e": {"Mo1": 0.54, "C2": 0.32, "N6": -1.06, "C7": 0.32, "C11": 0.3, "N15": -1.08, "C16": 0.29, "C20": 0.29, "N24": -1.07, "C25": 0.3}, "work_function_eV": {"clean": 4.45, "with_it": 3.72}, "d_band_centre_of_the_bonded_atoms_when_clean_eV": -0.11, "largest_move_of_a_slab_atom_Å": 0.47, "wavenumbers_cm-1": "68i 80 87 97 102 118 137 147 164 171 172 217 225 233 236 250 262 272 287 288 292 295 303 310 360 444 462 505 507 510 903 906 919 995 998 1013 1055 1057 1058 1092 1099 1101 1113 1115 1116 1179 1180 1185 1371 1375 1376 1396 1398 1402 1403 1410 1417 1420 1421 1423 1431 1432 1434 1437 1439 1442 2823 2831 2862 2865 2869 2871 2884 2888 2912 2915 2917 2918 2982 2986 2991 3001 3013 3036", "structure_Å": "Mo1 0.00 0.00 1.69; C2 1.26 3.51 3.00; H3 1.30 4.62 3.07; H4 1.23 3.12 4.04; H5 2.20 3.19 2.53; N6 0.10 3.08 2.24; C7 -1.09 3.49 2.99; H8 -1.17 4.60 3.03; H9 -1.03 3.14 4.04; H10 -2.01 3.11 2.54; C11 1.95 -1.98 3.04; H12 1.35 -2.76 2.53; H13 1.54 -1.82 4.05; H14 2.98 -2.36 3.15; N15 1.94 -0.72 2.27; C16 2.66 0.26 3.10; H17 2.22 0.33 4.11; H18 3.72 -0.04 3.21; H19 2.66 1.25 2.62; C20 -2.70 0.13 3.07; H21 -2.28 0.23 4.09; H22 -2.76 1.12 2.60; H23 -3.73 -0.26 3.17; N24 -1.90 -0.79 2.25; C25 -1.81 -2.06 3.00; H26 -1.40 -1.88 4.01; H27 -2.82 -2.50 3.12; H28 -1.17 -2.79 2.49; Si(s) 0.18 0.65 -0.43; Si(s) 0.05 -2.19 0.15; Mo(s) -2.19 -0.79 0.01; Mo(s) 2.28 -0.74 0.02; Mo(s) 0.07 3.12 0.10"}}, "notes": ["Whatever has over nine atoms other than H is in a wider cell than the rest. Each energy is taken against its own cell's clean slab."], "run_times": ["a search for a fragment's poses with the learned potential PET-MAD (136 atoms): 1,801 s on 16 vCPUs (Intel Xeon).", "a search for a step's saddles with the learned potential PET-MAD (136 atoms): 2,677 s on 16 vCPUs (AMD EPYC).", "rev-vdW-DF2 search for a saddle and its ends in our DFT code, with the learned potential PET-MAD choosing the steps (136 atoms): 757 s on 16 vCPUs (Intel Xeon).", "rev-vdW-DF2 relaxation of a slab in our DFT code (108 atoms): 53 s on 16 vCPUs (Intel Xeon).", "rev-vdW-DF2 single point on a slab in our DFT code, with a search for lower electronic states, 3 runs (108 to 136 atoms): 39 to 1,966 s each on 16 vCPUs (AMD EPYC, Intel Xeon).", "r²SCAN+rVV10 single point on a slab in our DFT code, with a search for lower electronic states, 2 runs (108 to 136 atoms): 382 to 594 s each on 16 vCPUs (AMD EPYC, Intel Xeon).", "optB88-vdW single point on a slab in our DFT code, with a search for lower electronic states, 2 runs (108 to 136 atoms): 76 to 91 s each on 16 vCPUs (AMD EPYC).", "RPBE single point on a slab in our DFT code, with a search for lower electronic states, 2 runs (108 to 136 atoms): 95 to 120 s each on 16 vCPUs (Intel Xeon).", "searches for saddles and their ends with a learned potential, and not DFT (136 atoms): 27 s on one shared H100.", "rev-vdW-DF2 force constants of an adsorbate by finite differences in our DFT code, 5 runs (136 atoms): 879 to 1,797 s each on 16 vCPUs (Intel Xeon)."]}